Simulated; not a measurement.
{"formula": "CeTcAsN", "space_group": "P4/nmm", "property": "Bader charges", "method": {"name": "r²SCAN, with Bader's analysis of the density", "program": "our DFT code", "known_error": "In our tests on over 100 crystals, our DFT code's and VASP's mean charges of an element differed by 0.01 e in the median, and by about 0.3 e at most, in perchlorates, where our DFT code's match a calculation with all the electrons."}, "notes": ["A Bader charge is not an oxidation state: in a salt it's usually smaller, and in an alloy it also counts how the atoms share the space.", "Our own script averages the atoms' charges, and gives any maximum of the density on a bond between two like atoms of a non-metal or metalloid to those atoms.", "Electrons between the atoms, as in an electride, count as an atom's unless the density has a maximum there.", "The remaining notes are on the crystal's structure and ground state.", "r²SCAN leaves the 4f electron of trivalent Ce at the Fermi level, which can make an insulator a metal. A partly filled 4f shell has several states in r²SCAN, and a calculation can end in one that is up to 0.1 eV per atom above the lowest.", "r²SCAN can give a metal moments that are too large, or that the real one lacks, and can choose the wrong order."], "caution": "The crystal's structure or ground state is in some doubt; see the notes after the results.", "values": {"mean_charges_e": {"Ce": 1.97, "Tc": 0.17, "As": -0.7, "N": -1.43}, "mean_basin_volumes_Å3": {"Ce": 17.7, "Tc": 17.6, "As": 21.9, "N": 12.7}}, "structure": {"origin_choice": 2, "cell": {"a": 3.983, "c": 8.816}, "sites": [["Ce", "2c", 0.25, 0.25, 0.3742], ["Tc", "2a", 0.75, 0.25, 0], ["As", "2c", 0.25, 0.25, 0.8291], ["N", "2b", 0.75, 0.25, 0.5]], "relaxed_in": "r²SCAN", "starting_structure": "a calculated one from the Alexandria database"}, "ground_state": {"method": "r²SCAN", "program": "our DFT code", "energy_above_hull_meV_per_atom": 3, "magnetic_order": "ferromagnetic", "kind_of_order_is_decided_in_this_method": false}, "notes_on_the_results": {"notes": ["The remaining notes are on the crystal's structure and ground state.", "The magnetic order is undecided, since the lowest states are too close to rank with confidence."]}, "run_times": {"this_property": ["Our DFT code, r²SCAN single point with Bader charges (8 atoms, 800 k-points, spin-polarised): 3.0 min on 4 vCPUs (Intel Xeon)."]}}